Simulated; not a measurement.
{"formula": "Ba2SmInTe5", "space_group": "Cmc2_1", "property": "the gap in a hybrid whose share of exact exchange follows the crystal's screening", "method": {"name": "a dielectric-dependent hybrid, starting from the crystal as relaxed in r²SCAN+rVV10", "program": "dft", "run_in": "DD-r²SCANH", "in_general": "DD-r²SCANH is r²SCAN with a share 1/ε∞ of exact exchange at every range. Elements beyond Ni bring spin–orbit coupling, except beside some lanthanides. Zero-point motion, narrowing wide gaps by up to 1 eV, is omitted. Allowing for both, over 39 solids (Riemelmoser et al., 2026, Nat. Commun. 17, 8323) its mean error was 0.1 eV for gaps under 4.5 eV and 0.4 above. HSE06 rivals it only below 2 eV. The DFT code gives the permittivity and the levels, and our own scripts find the band edges among them.", "caveats": ["This hybrid has no fitted number, but its authors chose r²SCAN as its base by agreement with measured band gaps, and this crystal may have been among those compared.", "Our PAW files hold the 4f electrons of Sm in the core, as those of a trivalent ion, so its 4f moments and levels are left out unless a method treats that shell by name."]}, "notes": ["The 4f electrons of Sm are held in the core, so this is the gap between the other bands, and any 4f level inside it is missed. The hybrid's stated error wasn't measured on such crystals.", "The DFT code can't include spin–orbit coupling with that core, and with Te present the coupling may narrow the gap, by anything from next to nothing to some tenths of an eV or more."], "structure": {"cell": {"a": 4.571, "b": 20.313, "c": 14.19}, "sites": [["Ba", "4a", 0, 0.1186, 0], ["Ba", "4a", 0, 0.1292, 0.3657], ["Sm", "4a", 0, 0.2091, 0.6646], ["In", "4a", 0, 0.4437, 0.2482], ["Te", "4a", 0, 0.0474, 0.6315], ["Te", "4a", 0, 0.2923, 0.018], ["Te", "4a", 0, 0.3107, 0.3204], ["Te", "4a", 0, 0.358, 0.6808], ["Te", "4a", 0, 0.4959, 0.9205]], "relaxed_in": "r²SCAN+rVV10", "starting_structure": "a measured one from the Crystallography Open Database"}, "values": {"band_gap_by_DD-r²SCANH_in_eV": 1.62, "excess_of_the_least_direct_gap_over_the_band_gap_by_DD-r²SCANH_in_eV": 0, "electronic_permittivity_by_r²SCAN": 7.7}, "notes_on_the_results": {"notes": ["The DFT code calculated the crystal as relaxed in r²SCAN+rVV10, with no atom moved, in the dielectric-dependent hybrid DD-r²SCANH, which here is r²SCAN with 13.0% exact exchange at every range.", "That share is the inverse of the electronic permittivity, which by perturbation theory in r²SCAN is 7.70, the mean of the principal values 7.17, 7.81 and 8.13.", "Band gap in DD-r²SCANH, without spin–orbit coupling: 1.62 eV, direct, at Γ."]}, "run_times": {"this_calculation": ["r²SCAN DFPT permittivity and Born charges with their ground state (18 atoms, 40 k-points, 192-point k-mesh for the field's response in a reduced basis): 10 min on 16 vCPUs (AMD EPYC).", "r²SCAN-based global hybrid single point with band energies (18 atoms, 24 k-points, bands at 2 k-points): 7.4 min on 32 vCPUs (Intel Xeon).", "Together these used 6.7 vCPU-hours."]}}